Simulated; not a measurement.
{"formula": "Y4Ni3Al", "space_group": "Pmm2", "property": "optical response and colour of a metal", "method": {"name": "r²SCAN", "program": "dft", "known_error": "In our tests on 21 metals, its reflectance near 633 nm missed the measured one by 4 percentage points in the median, but by 19 to 28 in copper, TiN and AuAl₂, and in an earlier test by 38 in VN."}, "notes": ["The spectrum is that of independent particles, without local fields or spin–orbit coupling. The free electrons' damping isn't calculated, but taken as 0.1 eV. The transitions between bands are smeared by 0.1 eV, and their lifetimes, which would smooth peaks and dips, are left out.", "A reflectance is a flat surface's at normal incidence, and the colour is that of its mirror reflection in daylight. They and ε are means over polarisations. The film is free-standing and has that mean ε, and the sunlight is AM1.5G. The sphere is far smaller than the wavelength, and a value for a range is a mean over photon energy.", "The lowest plasmon is taken as the first energy at which ε₁ rises through zero with an ε₂ under 2, or under 5 if that zero is sharp. The strongest peak of energy loss can lie far higher. Over 8 eV ε₁ often grazes zero, so the plasmon can be many eV wide, and another zero could have counted. Its energy hasn't been tested against measurement."], "structure": {"cell": {"a": 3.795, "b": 4.3, "c": 10.414}, "sites": [["Y", "1a", 0, 0, 0], ["Y", "1b", 0, 0.5, 0.3045], ["Y", "1c", 0.5, 0, 0.5129], ["Y", "1d", 0.5, 0.5, 0.7757], ["Ni", "1a", 0, 0, 0.7096], ["Ni", "1b", 0, 0.5, 0.5788], ["Ni", "1c", 0.5, 0, 0.2162], ["Al", "1d", 0.5, 0.5, 0.0845]], "relaxed_in": "r²SCAN", "starting_structure": "a calculated one from the Alexandria database"}, "values": {"unscreened_plasma_energy_of_free_electrons_eV": 2.89, "least_unscreened_plasma_energy_over_polarisations_eV": 1.61, "polarisation_of_plasmon_and_onset": "along a", "lowest_plasmon_eV": 13.16, "interband_onset_eV": null, "reflectance_percent": {"450 nm": 54, "550 nm": 56, "633 nm": 59, "650 nm": 60}, "permittivity_at_633_nm": {"ε1": -6.1, "ε2": 17}, "interband_ε2": {"0.5 eV": 72, "0.75 eV": 56, "1 eV": 37, "1.25 eV": 33, "1.5 eV": 24, "2 eV": 16, "3 eV": 9.6, "5 eV": 4.9}, "plasmonic_quality_−ε1/ε2_at_633_nm": 0.36, "colour_CIELAB": {"L*": 80, "a*": 1, "b*": 2, "C*": 3}, "sunlight_absorbed_by_an_opaque_piece_percent": 39, "daylight_through_a_10_nm_film_percent": 28, "width_of_hyperbolic_range_eV": 0.0, "absorption_of_a_small_sphere_in_water_um2_per_um3": {"400 to 700 nm": 21, "700 to 1350 nm": 5.3}, "mean_interband_ε2_from_800_to_2500_nm": 42}, "ground_state": {"method": "r²SCAN", "program": "dft", "energy_above_hull_meV_per_atom": 58, "magnetic_order": "none"}, "notes_on_the_results": {"notes": ["The free electrons' plasma energy is 2.89 eV (3.7 along a, 3.0 along b and 1.6 along c). The plasmon is given for light polarised along a, where the crystal conducts best. With the transitions between bands, the lowest plasmon lies at 13.16 eV, where that polarisation's ε₁ rises through zero and ε₂, with the free electrons' part, is 0.53.", "For light polarised along a, the ε₂ of the transitions between bands is already over 1 at 0.3 eV, the lowest energy that is looked at, so no onset is given. A clear window, in which it stays under 1 just above the plasmon, is looked for only where the plasmon lies under 5 eV.", "The absorption of a small sphere of it in water has no strong, clear peak between 0.5 and 5 eV, but rises to 88 μm² per μm³ by 5 eV. The sphere's plasmon needs ε₁ near −3.5 and a small ε₂.", "From 0.3 eV, the lowest energy that is looked at, to 1.12 eV, ε₁ is negative for one polarisation and positive for another. But to count as hyperbolic it has to be larger in size than ε₂ in both, and no such range is 0.05 eV wide. Within that stretch it comes nearest at 0.45 eV, where ε is −47 + 91i along a, −43 + 97i along b and 36 + 75i along c."]}, "run_times": {"this_property": ["r²SCAN single point with independent-particle optics (8 atoms, 336 k-points, 84 empty bands, k·p interpolation between the k-points): 28 min on 4 vCPUs (AMD EPYC)."]}}